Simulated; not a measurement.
{"formula": "Ba2Pt4AuIn3", "space_group": "P-4m2", "property": "Bader charges", "method": {"name": "r²SCAN, with Bader's analysis of the density", "program": "our DFT code", "known_error": "In our tests on over 100 crystals, our DFT code's and VASP's mean charges of an element differed by 0.01 e in the median, and by about 0.3 e at most, in perchlorates, where our DFT code's match a calculation with all the electrons."}, "notes": ["A Bader charge is not an oxidation state: in a salt it's usually smaller, and in an alloy it also counts how the atoms share the space.", "Our own script averages the atoms' charges, and gives any maximum of the density on a bond between two like atoms of a non-metal or metalloid to those atoms.", "Electrons between the atoms, as in an electride, count as an atom's unless the density has a maximum there.", "The values leave out spin–orbit coupling."], "values": {"mean_charges_e": {"Ba": 1.36, "Pt": -1.02, "Au": -0.43, "In": 0.59}, "mean_basin_volumes_Å3": {"Ba": 25.6, "Pt": 26.8, "Au": 23.9, "In": 19.5}}, "structure": {"cell": {"a": 4.731, "c": 10.758}, "sites": [["Ba", "2g", 0, 0.5, 0.249], ["Pt", "1a", 0, 0, 0], ["Pt", "1b", 0.5, 0.5, 0], ["Pt", "2g", 0, 0.5, 0.6336], ["Au", "1c", 0.5, 0.5, 0.5], ["In", "1d", 0, 0, 0.5], ["In", "2g", 0, 0.5, 0.8807]], "relaxed_in": "r²SCAN", "starting_structure": "a calculated one from the Alexandria database"}, "ground_state": {"method": "r²SCAN", "program": "our DFT code", "energy_above_hull_meV_per_atom": 61, "magnetic_order": "none"}, "run_times": {"this_property": ["Our DFT code, r²SCAN single point with Bader charges (10 atoms, 384 k-points): 58 s on 4 vCPUs (AMD EPYC)."]}}